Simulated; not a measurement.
{"formula": "Zr3CS3", "space_group": "P2_1/m", "property": "Bader charges", "method": {"name": "r²SCAN, with Bader's analysis of the density", "program": "our DFT code", "known_error": "In our tests on over 100 crystals, our DFT code's and VASP's mean charges of an element differed by 0.01 e in the median, and by about 0.3 e at most, in perchlorates, where our DFT code's match a calculation with all the electrons."}, "notes": ["Sites are numbered by element in the order of the structure's list, and are given only where an element's atoms differ by 0.05 e or more.", "A Bader charge is not an oxidation state: in a salt it's usually smaller, and in an alloy it also counts how the atoms share the space.", "Our own script averages the atoms' charges, and gives any maximum of the density on a bond between two like atoms of a non-metal or metalloid to those atoms.", "Electrons between the atoms, as in an electride, count as an atom's unless the density has a maximum there."], "structure": {"cell": {"a": 7.243, "b": 3.526, "c": 10.055, "beta": 91.32}, "sites": [["Zr", "2e", 0.1, 0.25, 0.3876], ["Zr", "2e", 0.1249, 0.25, 0.8548], ["Zr", "2e", 0.6651, 0.25, 0.3749], ["C", "2e", 0.1241, 0.25, 0.6262], ["S", "2e", 0.1312, 0.25, 0.1267], ["S", "2e", 0.6223, 0.25, 0.6294], ["S", "2e", 0.626, 0.25, 0.1256]], "relaxed_in": "r²SCAN", "starting_structure": "a calculated one from the Alexandria database"}, "values": {"mean_charges_e": {"Zr": 1.94, "C": -2.21, "S": -1.21}, "charges_of_unlike_sites_e": {"Zr1": 1.84, "Zr2": 2.05, "Zr3": 1.94, "S1": -1.21, "S2": -1.32, "S3": -1.09}, "mean_basin_volumes_Å3": {"Zr": 12.6, "C": 15.7, "S": 24.9}}, "ground_state": {"method": "r²SCAN", "program": "our DFT code", "energy_above_hull_meV_per_atom": 13, "magnetic_order": "none"}, "run_times": {"this_property": ["Our DFT code, r²SCAN single point with Bader charges (14 atoms, 336 k-points): 15 s on 16 vCPUs (AMD EPYC)."]}}